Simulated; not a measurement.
{"formula": "FrNbV2O8", "space_group": "P-3m1", "property": "phonon spectrum", "method": {"name": "harmonic phonons by finite displacements in r²SCAN+U", "program": "The DFT code for the forces and phonopy 4.13 for the interpolation, with our own scripts for the force constants and sums", "known_error": "In our tests of r²SCAN on insulators without moments, the highest optical frequency at Γ, without any longitudinal shift, was typically 1.3% from the measured one (91 crystals) and the entropy at 298 K 1.2% (62), with nine in ten within about 6 and 4%, but one soft polar mode was 30% too low."}, "notes": ["The force constants are from frozen waves at 4 distinct wavevectors, on a superlattice that is at least 11 Å across.", "The LO–TO splitting is from Born charges and ε∞ found by perturbation theory with r²SCAN+U.", "The sums over the modes are given whether or not the crystal survives to each temperature, and leave out anharmonicity and thermal expansion.", "An instability between the calculated wavevectors could be missed, as could a weak one to a uniform strain.", "The Debye temperature is that of a Debye spectrum with the same mean frequency, and can lie far from the usual one, which rests on the sound waves.", "The dispersion's lines are in the reciprocal axes of the conventional cell, and run from Γ up to the wave that doubles the primitive cell. A point with * is interpolated, which is least sure for the lowest branches, and can make a real mode imaginary. At ζ = 0 the longitudinal modes have their shift for that direction.", "The vibrations are calculated without spin–orbit coupling, which can shift them with such heavy atoms.", "The remaining notes are on the crystal's structure and ground state.", "Nearly all the compounds of Fr from which the hull is built are copies of like elements' compounds, so a missing competing phase is likelier than usual.", "In our tests on oxides, the gap in r²SCAN with a U missed measured ones by 0.5 eV on average, and was about as often too wide as too narrow."], "caution": "Some of these results are doubtful; see the notes after them.", "values": {"has_imaginary_modes": null, "highest_frequency_cm-1": 1029, "optical_frequencies_at_gamma_cm-1": [12, 38, 38, 47, 47, 62, 147, 162, 162, 195, 195, 222, 222, 225, 277, 277, 283, 363, 363, 385, 392, 421, 421, 423, 423, 661, 661, 676, 676, 880, 992, 998, 1027], "frequencies_at_zone_boundary_cm-1": {"A": [12, 33, 33, 35, 35, 36, 36, 44, 57, 147, 168, 168, 187, 187, 226, 226, 227, 278, 278, 287, 363, 363, 384, 419, 419, 424, 424, 424, 661, 661, 676, 676, 958, 998, 1025, 1027], "L": [28, 41, 42, 48, 59, 64, 123, 135, 142, 170, 176, 178, 200, 227, 237, 247, 250, 269, 272, 281, 294, 324, 366, 375, 403, 414, 422, 459, 667, 690, 708, 886, 898, 994, 998, 1026], "M": [30, 33, 38, 42, 59, 67, 122, 136, 138, 171, 173, 182, 203, 230, 234, 247, 250, 269, 272, 280, 294, 321, 365, 377, 400, 415, 421, 464, 667, 690, 705, 895, 896, 992, 999, 1029]}, "dispersion_cm-1": {"(ζ, 0, 0)": {"ζ = 0": [0, 0, 0, 12, 38, 38, 47, 47, 62, 147, 162, 168, 195, 195, 222, 225, 275, 277, 283, 337, 363, 363, 385, 392, 421, 421, 423, 452, 661, 676, 676, 880, 935, 992, 998, 1027], "ζ = 1/4*": [23, 28, 32, 38, 59, 64, 93, 95, 103, 160, 189, 192, 193, 194, 210, 228, 266, 269, 279, 309, 342, 353, 361, 377, 412, 415, 423, 464, 665, 683, 693, 886, 913, 991, 1003, 1029], "ζ = 1/2": [30, 33, 38, 42, 59, 67, 122, 136, 138, 171, 173, 182, 203, 230, 234, 247, 250, 269, 272, 280, 294, 321, 365, 377, 400, 415, 421, 464, 667, 690, 705, 895, 896, 992, 999, 1029]}, "(ζ, ζ, 0)": {"ζ = 0": [0, 0, 0, 12, 38, 38, 47, 47, 62, 147, 162, 168, 195, 195, 222, 225, 275, 277, 283, 337, 363, 363, 385, 392, 421, 421, 423, 452, 661, 676, 676, 880, 935, 992, 998, 1027], "ζ = 1/3*": [39, 39, 40, 55, 106, 109, 109, 129, 129, 192, 192, 196, 208, 223, 223, 228, 259, 268, 268, 295, 295, 318, 351, 351, 391, 425, 425, 459, 684, 684, 699, 896, 896, 995, 995, 1023], "ζ = 1/2": [30, 33, 38, 42, 59, 67, 122, 136, 138, 171, 173, 182, 203, 230, 234, 247, 250, 269, 272, 280, 294, 321, 365, 377, 400, 415, 421, 464, 667, 690, 705, 895, 896, 992, 999, 1029]}, "(0, 0, ζ)": {"ζ = 0": [0, 0, 0, 12, 38, 38, 47, 47, 76, 147, 162, 162, 195, 195, 222, 222, 225, 277, 277, 288, 363, 363, 385, 421, 421, 422, 423, 423, 661, 661, 676, 676, 958, 998, 1026, 1027], "ζ = 1/4*": [12, 20, 20, 26, 36, 36, 44, 44, 69, 147, 165, 165, 191, 191, 224, 224, 226, 277, 277, 287, 363, 363, 384, 420, 420, 423, 424, 424, 661, 661, 675, 675, 958, 998, 1025, 1027], "ζ = 1/2": [12, 33, 33, 35, 35, 36, 36, 44, 57, 147, 168, 168, 187, 187, 226, 226, 227, 278, 278, 287, 363, 363, 384, 419, 419, 424, 424, 424, 661, 661, 676, 676, 958, 998, 1025, 1027]}}, "density_of_states": {"bin_width_cm-1": 100, "percent_of_modes": [19, 17, 19, 12, 10, 0, 7, 2, 3, 6, 4]}, "mean_frequency_cm-1": 363, "mean_frequency_by_element_cm-1": {"Fr": 41, "Nb": 232, "V": 423, "O": 405}, "debye_temperature_of_the_mean_frequency_K": 696, "widest_gap_cm-1": 195, "branch_groups": [{"branches": 28, "range_cm-1": [0, 466], "kinetic_energy_percent": {"O": 64, "V": 15, "Fr": 11, "Nb": 10}}, {"branches": 5, "range_cm-1": [661, 958], "kinetic_energy_percent": {"O": 73, "V": 26}}, {"branches": 3, "range_cm-1": [991, 1029], "kinetic_energy_percent": {"O": 82, "V": 18}}], "zero_point_energy_meV_per_atom": 67.5, "vibrational_free_energy_meV_per_atom": {"50 K": 67, "100 K": 63, "200 K": 49, "298 K": 27, "600 K": -75, "1000 K": -265}, "vibrational_entropy_J_per_K_mol_atoms": {"50 K": 4.0, "100 K": 9.0, "200 K": 17.8, "298 K": 24.8, "600 K": 39.5, "1000 K": 51.5}, "isochoric_heat_capacity_J_per_K_mol_atoms": {"50 K": 5.1, "100 K": 9.8, "200 K": 15.8, "298 K": 18.9, "600 K": 22.7, "1000 K": 24.1}, "isochoric_specific_heat_at_298_K_J_per_g_K": 0.415, "mean_on_site_force_constant_N_per_m": {"Fr": 26, "Nb": 416, "V": 785, "O": 239}, "rms_displacement_along_one_axis_at_298_K_Å": null, "rms_displacement_along_one_axis_at_0_K_Å": null, "rms_displacement_by_axis_at_298_K_Å": null}, "structure": {"cell": {"a": 5.63, "c": 8.362}, "sites": [["Fr", "1a", 0, 0, 0], ["Nb", "1b", 0, 0, 0.5], ["V", "2d", "1/3", "2/3", 0.2959], ["O", "2d", "1/3", "2/3", 0.1029], ["O", "6i", 0.1637, 0.8363, 0.362]], "relaxed_in": "r²SCAN+U (U = 1 eV on V)", "starting_structure": "a guess, made by putting other elements into another crystal's structure, with its cell estimated from like compounds, by learned potentials and a fit to DFT's volumes"}, "ground_state": {"method": "r²SCAN+U", "program": "dft", "energy_above_hull_meV_per_atom": 0, "magnetic_order": "none"}, "notes_on_the_results": {"notes": ["The mode of 12 cm⁻¹ at Γ is within the calculation's noise of zero, and so might be imaginary.", "The optical frequencies at Γ are without the shift of the longitudinal modes, which takes none above the highest.", "The zone's boundary is listed only where a wave doubles the cell. The softest mode there has 100% of its kinetic energy on O, and moves the atoms mostly perpendicular to c. O moves furthest.", "A mode at Γ or on the zone's boundary is too soft, beside the calculation's noise, to be sure of its frequency or that it's real, so the displacements are unsettled and may be far off, and the sums at 50 to 200 K are less sure than the rest."]}, "run_times": {"this_property": ["r²SCAN+U single point (12 atoms, 144 k-points): 21 s on 4 vCPUs (Intel Xeon).", "r²SCAN+U single point, 41 runs: from 31 s (12 atoms, 144 k-points) to 2.0 min (24 atoms, 72 k-points) on 16 vCPUs (Intel Xeon), summing to 44 min.", "r²SCAN+U DFPT permittivity and Born charges with their ground state (12 atoms, 100 k-points, 144-point k-mesh for the field's response in a reduced basis, 384-point k-mesh for the sum of the electric susceptibility): 3.6 min on 16 vCPUs (Intel Xeon).", "phonopy, phonon spectrum and thermal properties from given force constants (12 atoms): 3 s on 4 vCPUs (AMD EPYC).", "phonopy, phonon density of states from given force constants (12 atoms): 3 s on 4 vCPUs (AMD EPYC).", "phonopy, phonon dispersion from given force constants (12 atoms): 2 s on 4 vCPUs (AMD EPYC).", "Together these used 13 vCPU-hours."]}}